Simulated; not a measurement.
{"material": "amorphous SiO₂/largely crystalline HfO₂ with an oxide layer of Pm", "family": "dipole layers between amorphous silica and largely crystalline hafnia", "design": {"dopant": "Pm", "codopant": null, "share": 50}, "added_cations_1e14_per_cm2": {"Pm": 7.26}, "method": "Learned potentials made this structure. NEP89 quenched the two films, and PET-MAD relaxed them, and then, with every mass set to 25 u, melted the middle of the stack at 5000 K, held it at 3200 K for 4.5 ps, cooled it to 1400 K in 9 ps and then to 100 K, and relaxed it. r²SCAN in our DFT code at 500 eV (PAW, Γ point, dipole correction) then relaxed it for up to 12 steps, towards 0.12 eV/Å. Atoms tagged 0 stayed where the potentials put them, and those tagged 2 moved as one body. The undoped stacks' and crystalline oxides' values were calculated beforehand in our DFT code, with the same PAW files. A threshold shift is the vacuum step of a blank, which is the same stack with a layer of HfO₂, less this stack's. The learned potential is poor for open 4f shells, so it melted La in place of Pm, and only the DFT relaxation tells the two apart. There Pm is trivalent, with its 4f electrons held in the core, so their levels are left out of the gap.", "check_against_measurements": "This method missed its check: for six elements, differences between mean shifts were 0.32 V off, where 0.25 was allowed and predicting no change gives 0.44. That supports a large change's direction, and not its size. The other quantities are unchecked. No measured shift was compared for Pm.", "limits": "There is no silicon channel, gate metal or fixed charge, and the layer was put at the interface by hand. The potentials have no explicit long-range electrostatics. PET-MAD's energies favour large dipoles more than r²SCAN's do, so it probably exaggerates differences between layers. The slab's free faces can set its gap. The melt's height is fixed by an assumed volume for each oxide, which the added thickness mostly repeats.", "note": "This is one small glass. Its step scatters from glass to glass by 0.6 to 1.2 V, depending on the layer, so only the mean of many is a prediction. A state's shares are as our DFT code divides it among the atoms, and another division would give other shares.", "caution": "Some of these results are doubtful; see the notes after them.", "zero_of_the_shifts": "The blank only adds HfO₂ to HfO₂, which should shift nothing, yet its vacuum step lies 0.26 ± 0.05 V from that of the stack with no layer, for an unknown cause. So the zero of these shifts is unsure by about that much, and those from the blank were mostly more negative than the measured ones.", "threshold_shift_of_all_cells_V": {"mean": -0.532, "standard_error": 0.08, "cells": 127, "mean_from_the_stack_with_no_layer": -0.267}, "r2SCAN": {"vacuum_step_hafnia_less_silica_eV": 0.233, "slab_gap_eV": 3.812, "highest_filled_state_shares": {"Si": 0.0, "O": 0.95, "Hf": 0.05, "Pm": 0.0}, "lowest_empty_state_shares": {"Si": 0.19, "O": 0.67, "Hf": 0.0, "Pm": 0.13}, "threshold_shift_V": -1.48, "largest_force_left_eV_per_angstrom": 0.909, "dopants": {"Pm": {"effective_coordination_number": 4.82, "oxygen_bond_angstrom": 2.34, "share_of_its_oxygens_on_Si": 0.62, "share_of_its_oxygens_on_Hf": 0.38}}, "Si_O_Si_bridges": 40, "oxygens_on_one_Si": 16, "O_O_bonds": 0}, "structure_from_the_learned_potentials": {"cell_angstrom": [10.5, 10.5, 29.0], "elements": "Si O O O O O O Si O Si O O Si O Si Si O O O O O O O Si O Si Si Si O Si O O Si O Si O O O Si Si O O O O O O Si Si O O O O O O Si Si O O O O O Si Si O O O O Si O Si O Si Hf O O Hf O O Hf Hf Hf O O Hf O O Hf O O O O O O Hf Hf O O Hf O O O O O O O O Hf O O Hf O O Hf Hf O O Hf O O O O O O Hf O Hf O O O Hf O O O Hf Hf Hf Hf O O O O O Hf Hf Pm O O Pm O O O Pm Pm O O Pm Pm Pm Pm O O O O O", "tags": "11101010101011101001100101010110001111101001011000011100110100110100000121111222111222112121221211121112111222122122121122212111121221212121222211111111111111111111", "positions_angstrom": [[7.034, 2.582, 10.682], [4.396, 1.196, 11.704], [0.639, 4.03, 11.906], [4.388, 4.452, 5.917], [2.135, 7.875, 11.587], [7.135, 4.186, 5.85], [3.181, 3.602, 11.424], [8.097, 5.47, 6.225], [6.618, 8.656, 9.923], [2.338, 1.19, 5.661], [6.442, 1.424, 9.659], [5.652, 2.505, 7.294], [5.082, 8.33, 9.355], [7.584, 6.328, 9.945], [0.401, 4.831, 13.346], [0.326, 8.301, 8.286], [6.804, 1.391, 14.659], [5.387, 7.601, 7.895], [7.51, 8.94, 6.828], [8.023, 6.959, 16.331], [4.059, 7.197, 9.939], [2.685, 3.723, 7.629], [7.8, 0.941, 7.419], [1.779, 4.08, 10.737], [9.202, 10.196, 5.273], [3.443, 0.504, 10.486], [0.176, 9.542, 5.604], [2.447, 7.179, 10.187], [9.549, 5.746, 5.524], [4.408, 2.813, 12.147], [0.511, 8.641, 13.584], [5.148, 8.707, 5.633], [6.307, 1.23, 8.066], [0.181, 9.492, 7.218], [1.764, 7.713, 13.127], [6.527, 8.402, 13.57], [9.394, 8.214, 9.129], [8.105, 4.178, 16.331], [7.396, 5.06, 8.95], [5.132, 10.328, 5.889], [7.912, 1.88, 11.815], [1.743, 5.409, 5.689], [5.978, 4.854, 8.131], [1.951, 5.618, 10.18], [0.517, 6.892, 7.496], [3.43, 1.59, 9.257], [7.202, 5.549, 16.463], [0.481, 6.482, 5.922], [0.49, 7.967, 5.136], [2.345, 2.781, 5.204], [3.814, 0.568, 5.344], [4.34, 9.704, 9.949], [1.667, 8.227, 9.191], [1.042, 4.053, 14.583], [2.765, 4.144, 6.059], [6.256, 7.944, 6.564], [7.75, 3.726, 9.798], [1.385, 6.14, 13.33], [8.501, 5.274, 7.801], [5.829, 3.363, 11.491], [6.557, 0.323, 5.226], [7.849, 10.387, 6.157], [8.334, 0.841, 14.915], [2.008, 0.271, 11.122], [1.267, 0.123, 5.032], [1.322, 3.004, 9.572], [5.297, 0.058, 7.515], [2.272, 2.344, 8.374], [1.971, 1.234, 7.245], [5.749, 4.013, 6.74], [7.004, 6.656, 5.945], [8.121, 7.871, 10.118], [10.024, 2.162, 23.533], [4.677, 0.42, 20.107], [9.877, 7.435, 20.049], [0.429, 5.641, 19.849], [9.651, 9.077, 18.174], [3.626, 3.911, 23.96], [2.184, 7.41, 22.438], [4.775, 5.659, 23.526], [3.146, 3.945, 18.624], [7.132, 9.188, 18.329], [4.311, 5.658, 18.262], [10.022, 5.661, 23.542], [6.024, 5.66, 21.941], [6.066, 0.409, 23.907], [0.507, 2.157, 19.848], [1.901, 3.856, 20.314], [8.875, 7.412, 23.968], [9.282, 2.117, 14.466], [8.878, 0.418, 23.968], [9.876, 0.416, 19.913], [8.876, 3.91, 23.963], [4.773, 9.157, 23.532], [0.497, 9.157, 19.808], [0.774, 9.155, 21.956], [4.648, 3.906, 20.073], [8.444, 3.825, 18.537], [1.895, 7.457, 20.266], [0.817, 3.913, 23.906], [7.197, 7.327, 20.183], [3.225, 0.536, 16.537], [9.865, 3.851, 20.062], [3.302, 9.158, 22.144], [4.668, 7.372, 20.102], [4.314, 9.138, 18.369], [3.16, 7.376, 18.628], [8.554, 2.162, 22.144], [0.818, 0.411, 23.906], [7.44, 7.412, 22.435], [7.19, 3.926, 20.211], [3.626, 7.409, 23.959], [10.025, 9.161, 23.543], [5.718, 5.644, 19.824], [8.553, 9.164, 22.157], [3.298, 5.66, 22.143], [8.417, 0.358, 18.444], [0.781, 2.16, 21.951], [1.844, 2.158, 18.336], [7.198, 0.432, 20.261], [0.772, 5.664, 21.954], [3.305, 2.158, 22.15], [6.067, 3.916, 23.907], [5.823, 2.141, 19.843], [3.627, 0.408, 23.963], [5.773, 9.154, 19.826], [1.907, 0.404, 20.297], [4.412, 2.152, 18.303], [8.642, 10.189, 13.786], [7.44, 0.412, 22.44], [3.168, 3.718, 16.494], [8.552, 5.663, 22.153], [6.066, 7.406, 23.902], [8.454, 7.476, 18.521], [7.437, 3.913, 22.434], [3.212, 0.39, 18.665], [4.773, 2.16, 23.539], [9.455, 5.636, 18.356], [6.027, 2.166, 21.956], [2.877, 7.305, 16.605], [0.816, 7.412, 23.916], [6.027, 9.156, 21.949], [2.188, 3.909, 22.434], [2.19, 0.408, 22.436], [0.249, 0.485, 12.678], [4.523, 3.061, 13.721], [1.797, 5.576, 18.414], [7.582, 3.612, 13.885], [6.9, 5.544, 18.099], [6.014, 5.316, 15.377], [7.112, 2.108, 18.248], [6.627, 10.027, 12.278], [1.924, 9.273, 15.811], [1.241, 0.743, 14.563], [9.706, 2.246, 18.1], [3.51, 5.68, 15.279], [8.561, 7.741, 14.025], [0.801, 2.415, 16.1], [4.791, 2.056, 15.981], [1.817, 9.253, 18.266], [3.009, 7.98, 14.087], [8.663, 0.348, 16.386], [9.328, 5.231, 13.468], [8.507, 8.365, 11.587]]}, "structure_after_r2SCAN": {"cell_angstrom": [10.5, 10.5, 29.0], "elements": "Si O O O O O O Si O Si O O Si O Si Si O O O O O O O Si O Si Si Si O Si O O Si O Si O O O Si Si O O O O O O Si Si O O O O O O Si Si O O O O O Si Si O O O O Si O Si O Si Hf O O Hf O O Hf Hf Hf O O Hf O O Hf O O O O O O Hf Hf O O Hf O O O O O O O O Hf O O Hf O O Hf Hf O O Hf O O O O O O Hf O Hf O O O Hf O O O Hf Hf Hf Hf O O O O O Hf Hf Pm O O Pm O O O Pm Pm O O Pm Pm Pm Pm O O O O O", "tags": "11101010101011101001100101010110001111101001011000011100110100110100000121111222111222112121221211121112111222122122121122212111121221212121222211111111111111111111", "positions_angstrom": [[6.854, 2.612, 10.619], [4.356, 1.174, 11.695], [0.335, 4.014, 11.664], [4.388, 4.452, 5.917], [2.076, 7.732, 11.599], [7.135, 4.186, 5.85], [2.915, 3.472, 11.567], [8.097, 5.47, 6.225], [6.603, 8.627, 9.92], [2.338, 1.19, 5.661], [6.442, 1.346, 9.647], [5.652, 2.505, 7.294], [5.055, 8.314, 9.361], [7.576, 6.302, 9.932], [-0.06, 4.728, 13.103], [0.326, 8.301, 8.286], [6.836, 1.046, 14.578], [5.387, 7.601, 7.895], [7.51, 8.94, 6.828], [8.363, 6.625, 16.0], [4.033, 7.174, 9.929], [2.685, 3.723, 7.629], [7.8, 0.941, 7.419], [1.635, 4.022, 10.695], [9.202, 10.196, 5.273], [3.419, 0.47, 10.487], [0.176, 9.542, 5.604], [2.422, 7.11, 10.175], [9.549, 5.746, 5.524], [4.342, 2.82, 12.018], [0.706, 8.63, 13.697], [5.148, 8.707, 5.633], [6.307, 1.23, 8.066], [0.181, 9.492, 7.218], [1.538, 7.383, 13.05], [6.555, 8.316, 13.49], [9.365, 8.208, 9.065], [8.332, 3.817, 16.118], [7.397, 5.028, 8.952], [5.132, 10.328, 5.889], [7.519, 1.956, 11.905], [1.743, 5.409, 5.689], [5.978, 4.854, 8.131], [1.951, 5.539, 10.124], [0.517, 6.892, 7.496], [3.411, 1.584, 9.27], [7.531, 5.247, 16.215], [0.481, 6.482, 5.922], [0.49, 7.967, 5.136], [2.345, 2.781, 5.204], [3.814, 0.568, 5.344], [4.314, 9.686, 9.921], [1.649, 8.202, 9.204], [0.796, 4.088, 14.289], [2.765, 4.144, 6.059], [6.256, 7.944, 6.564], [7.73, 3.668, 9.759], [0.349, 6.29, 12.863], [8.501, 5.274, 7.801], [5.494, 3.438, 11.01], [6.557, 0.323, 5.226], [7.849, 10.387, 6.157], [8.407, 0.553, 14.739], [1.984, 0.202, 11.11], [1.267, 0.123, 5.032], [1.255, 2.96, 9.499], [5.297, 0.058, 7.515], [2.272, 2.344, 8.374], [1.971, 1.234, 7.245], [5.749, 4.013, 6.74], [7.004, 6.656, 5.945], [8.115, 7.839, 10.07], [10.315, 1.715, 23.216], [4.972, 0.048, 19.775], [10.164, 7.006, 19.755], [0.73, 5.212, 19.532], [9.957, 8.652, 17.86], [3.917, 3.464, 23.642], [2.475, 6.962, 22.121], [5.066, 5.212, 23.209], [3.425, 3.483, 18.282], [7.427, 8.726, 18.048], [4.61, 5.185, 17.875], [10.314, 5.214, 23.224], [6.315, 5.213, 21.624], [6.357, -0.038, 23.59], [0.836, 1.716, 19.502], [2.209, 3.401, 19.963], [9.166, 6.965, 23.651], [9.385, 1.816, 14.354], [9.169, -0.029, 23.65], [10.166, 0.012, 19.583], [9.167, 3.463, 23.646], [5.064, 8.71, 23.214], [0.778, 8.738, 19.507], [1.065, 8.707, 21.639], [4.931, 3.445, 19.714], [8.751, 3.395, 18.261], [2.162, 7.011, 19.961], [1.108, 3.466, 23.589], [7.487, 6.902, 19.917], [3.688, -0.221, 16.236], [10.173, 3.402, 19.76], [3.593, 8.711, 21.827], [4.962, 6.871, 19.836], [4.597, 8.683, 18.217], [3.491, 6.921, 18.387], [8.844, 1.715, 21.827], [1.109, -0.036, 23.589], [7.73, 6.964, 22.117], [7.475, 3.53, 19.897], [3.917, 6.962, 23.641], [10.316, 8.714, 23.226], [6.019, 5.196, 19.522], [8.844, 8.716, 21.84], [3.589, 5.213, 21.825], [8.68, -0.098, 18.151], [1.072, 1.713, 21.633], [2.149, 1.706, 17.936], [7.475, -0.04, 19.953], [1.063, 5.217, 21.637], [3.596, 1.711, 21.832], [6.358, 3.469, 23.589], [6.112, 1.715, 19.507], [3.918, -0.04, 23.645], [6.088, 8.711, 19.554], [2.206, -0.016, 19.969], [4.737, 1.733, 17.835], [8.736, 10.022, 13.49], [7.732, -0.035, 22.122], [3.248, 3.362, 16.115], [8.842, 5.215, 21.836], [6.357, 6.959, 23.585], [8.751, 7.046, 18.257], [7.728, 3.466, 22.117], [3.536, -0.055, 18.336], [5.064, 1.712, 23.221], [9.779, 5.204, 18.046], [6.318, 1.719, 21.639], [3.395, 7.091, 16.398], [1.108, 6.965, 23.599], [6.318, 8.708, 21.632], [2.479, 3.462, 22.116], [2.481, -0.039, 22.118], [0.489, 0.254, 12.846], [4.82, 3.109, 13.542], [2.096, 5.148, 18.075], [7.413, 3.294, 13.908], [7.219, 5.301, 17.829], [6.295, 5.039, 15.17], [7.486, 1.678, 18.021], [6.793, 9.942, 12.183], [2.18, 8.817, 15.674], [1.644, 0.72, 14.611], [10.039, 1.878, 17.726], [3.989, 5.351, 15.238], [8.56, 7.587, 13.841], [0.873, 2.435, 15.816], [4.619, 1.585, 15.534], [2.089, 8.842, 17.975], [2.74, 7.012, 14.013], [8.766, -0.15, 16.105], [8.838, 4.909, 13.265], [8.532, 8.343, 11.515]]}, "notes_on_the_results": {"known_limit": "Where our DFT code holds a lanthanide's 4f shell in the core, it uses pslibrary's PAW files with an added f projector. That projector was set by agreement with VASP, so a repeat in VASP isn't wholly independent. "}, "run_times": ["melt and quench of 2 cells with the learned potential PET-MAD, 64 runs (164 atoms): 2,072 to 5,028 s each on 4 vCPUs (AMD EPYC, Intel Xeon).", "r²SCAN relaxation in our DFT code, 128 runs (164 atoms): 156 to 1,005 s each on 16 vCPUs (AMD EPYC, Intel Xeon).", "HSE06 single point in our DFT code, 4 runs (164 atoms): 430 to 716 s each on 16 vCPUs (AMD EPYC, Intel Xeon)."]}